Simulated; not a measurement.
{"series": "C54 TiSi2(001) | 7 atomic planes of N-terminated TiN(111) | another conductor", "what_changes": "that conductor, and with it the match of the lattices", "about": "These values are gathered from the members' own records, and the series may have further members that aren't given here. A pair of members is compared in the methods that have both. The methods disagree on it if two put it in opposite orders, each by more than any stated margin, and it's otherwise too close to tell if one is within that margin. Signs are counted likewise. A percentage is null where the mean size is within the margin. Agreement between methods doesn't show that they're right.", "quantities": [{"quantity": "the specific resistance at 300 K, in fΩ m²", "methods_and_checks": ["Landauer transmission at zero bias between perfect leads, by plane-wave DFT, with every method on one structure. The value is 1/G − (1/G₁ + 1/G₂)/2, where G₁ and G₂ are the ballistic conductances of the two leads alone. This method missed its lab check. On sharp joins of 27 pairs of elemental metals, the main method differed from the resistances measured in cold, mostly sputtered multilayers by a factor of 1.8 on average, with 16 too high, and several off by over threefold. A magnet counted by a quarter of the sum of its two spins' resistances. Without the 4 pairs that mix most in those samples the mean factor was 1.6. Where two pairs' measurements differ by over 75%, it ordered them rightly 83% of the time. Through a layer of h-BN it was many orders of magnitude under the one measurement, whose transferred sheet may not have been in clean contact. We found no usable measurement for a conducting liner, a residue or a compound's join."], "members": [{"member": "C54 TiSi2(001)", "note": "3:7:3 cells of TiSi2:TiN:TiSi2, with their closest rows of metal or Si atoms 18° apart and strains of up to 3.0%.", "r²SCAN": 2.99, "PBEsol": 2.85, "LAK": 3.04}, {"member": "Mo(110)", "note": "7:18:20 cells of TiSi2:TiN:Mo, with their closest rows of metal or Si atoms 15° and 0° apart and strains of up to 3.1%. In r²SCAN, PBEsol and LAK: a crystal's potential in the slab strays from its bulk's by over 0.15 eV somewhere, so the slab may be too short. Other forms, in r²SCAN: 3.89 (0.02 J/m² higher).", "r²SCAN": 3.9, "PBEsol": 3.77, "LAK": 3.95}, {"member": "Ru(0001)", "note": "3:7:9 cells of TiSi2:TiN:Ru, with their closest rows of metal or Si atoms 18° and 19° apart and strains of up to 2.7%.", "r²SCAN": 3.23, "PBEsol": 3.04, "LAK": 3.33}], "agreement": {"margin": 0.02, "all methods": {"on_each_member's_sign": {"agree": 3, "disagree": 0}, "on_each_pair's_order": {"agree": 3, "disagree": 0}}, "PBEsol against r²SCAN": {"on_each_member's_sign": {"agree": 3, "disagree": 0}, "on_each_pair's_order": {"agree": 3, "disagree": 0}, "mean_difference": -0.153, "mean_absolute_difference_as_percent_of_the_mean_size": 4.5, "mean_absolute_difference_in_changes_between_members_as_percent_of_their_mean_size": 6.6}, "LAK against r²SCAN": {"on_each_member's_sign": {"agree": 3, "disagree": 0}, "on_each_pair's_order": {"agree": 3, "disagree": 0}, "mean_difference": 0.0667, "mean_absolute_difference_as_percent_of_the_mean_size": 2.0, "mean_absolute_difference_in_changes_between_members_as_percent_of_their_mean_size": 5.5}}}, {"quantity": "the work of adhesion (the least, where several interfaces were parted), in J/m²", "methods_and_checks": ["Plane-wave DFT, at 0 K, with the other methods as single points. Works of adhesion missed our lab check, on 12 similar pairs, nearly all with Cu. Clean cells at 0 K differed from the measurements, most of which were made hot, by 99% of their size on average (10 too high)."], "members": [{"member": "C54 TiSi2(001)", "note": "3:7:3 cells of TiSi2:TiN:TiSi2, with their closest rows of metal or Si atoms 18° apart and strains of up to 3.0%.", "r²SCAN": 2.69, "PBEsol": 3.31, "RPBE": 2.08}, {"member": "Mo(110)", "note": "7:18:20 cells of TiSi2:TiN:Mo, with their closest rows of metal or Si atoms 15° and 0° apart and strains of up to 3.1%.", "r²SCAN": 2.96, "PBEsol": 3.54, "RPBE": 2.31}, {"member": "Ru(0001)", "note": "3:7:9 cells of TiSi2:TiN:Ru, with their closest rows of metal or Si atoms 18° and 19° apart and strains of up to 2.7%.", "r²SCAN": 2.65, "PBEsol": 3.25, "RPBE": 1.9}], "agreement": {"margin": 0.05, "all methods": {"on_each_member's_sign": {"agree": 3, "disagree": 0}, "on_each_pair's_order": {"agree": 2, "disagree": 0, "too_close_to_tell": 1}}, "PBEsol against r²SCAN": {"on_each_member's_sign": {"agree": 3, "disagree": 0}, "on_each_pair's_order": {"agree": 2, "disagree": 0, "too_close_to_tell": 1}, "mean_difference": 0.6, "mean_absolute_difference_as_percent_of_the_mean_size": 21.7, "mean_absolute_difference_in_changes_between_members_as_percent_of_their_mean_size": 12.9}, "RPBE against r²SCAN": {"on_each_member's_sign": {"agree": 3, "disagree": 0}, "on_each_pair's_order": {"agree": 2, "disagree": 0, "too_close_to_tell": 1}, "mean_difference": -0.67, "mean_absolute_difference_as_percent_of_the_mean_size": 24.2, "mean_absolute_difference_in_changes_between_members_as_percent_of_their_mean_size": 45.2}}}]}